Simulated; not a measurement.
{"formula": "CaAl4O7", "space_group": "C2/c", "property": "Seebeck coefficient against doping and temperature", "of": {"carriers": "holes"}, "method": {"name": "Boltzmann equation at a constant relaxation time, on HSE06's bands with spin–orbit coupling, as our own script fitted them to its levels and r²SCAN's", "program": "The DFT code and BoltzTraP2 26.3.1", "known_error": "In our only tests with gaps over 1 eV in r²SCAN, on three oxides and TiCoSb, whose gaps reach 2.2 eV, it fell short of all 14 measured coefficients, typically by a third."}, "notes": ["BoltzTraP2 interpolated the bands from 202 k-points that symmetry leaves distinct, and misses further points near the edges by about 1 meV.", "Each mass is that of one parabolic band with as many holes and the same conductivity or Seebeck coefficient.", "While one sign of carrier conducts, the coefficient depends on how the relaxation time changes with energy, and not on its length. The second set of values has scattering in proportion to the density of states, which in doped crystals missed measurements by more, nearly always falling short, and sometimes had the wrong sign.", "The highest power factor is sought among the dopings of 10¹⁷ to 10²¹ per cm³ that give the coefficient the carriers' own sign, and leave the Fermi level within 0.5 eV of the gap.", "Doping only moves the Fermi level in the static crystal's bands, which is crude at 10²¹ per cm³. Phonon drag and polarons are left out, and whether the crystal can be so doped or so heated isn't calculated.", "The remaining notes are on the crystal's structure and ground state.", "The gap in r²SCAN is typically 20 to 30% too narrow, by our tests."], "caution": "Some of these results are doubtful; see the notes after them.", "values": {"net_doping_per_cm3": [1e+18, 1e+19, 1e+20, 1e+21], "seebeck_coefficient_microvolt_per_K": {"300 K": [672, 474, 276, 75], "600 K": [714, 515, 316, 107], "900 K": [732, 533, 334, 124]}, "seebeck_coefficient_with_scattering_by_density_of_states_microvolt_per_K": {"300 K": [669, 472, 282, 108], "600 K": [741, 542, 344, 136], "900 K": [757, 558, 359, 146]}, "seebeck_coefficient_by_axis_microvolt_per_K": {"best conducting": {"300 K": [676, 477, 279, 77], "600 K": [716, 517, 318, 108], "900 K": [732, 534, 334, 125]}, "second": {"300 K": [603, 404, 205, -1], "600 K": [647, 448, 248, 48], "900 K": [686, 488, 290, 113]}, "third": {"300 K": [602, 404, 204, -7], "600 K": [641, 442, 242, 27], "900 K": [667, 469, 270, 70]}}, "conductivity_over_relaxation_time_1e18_per_ohm_m_s": {"300 K": [0.014, 0.14, 1.4, 13], "600 K": [0.013, 0.13, 1.3, 12], "900 K": [0.012, 0.12, 1.2, 11]}, "conductivity_over_relaxation_time_by_axis_1e18_per_ohm_m_s": {"best conducting": {"300 K": [0.04, 0.4, 4.0, 38], "600 K": [0.038, 0.38, 3.8, 36], "900 K": [0.036, 0.36, 3.6, 34]}, "second": {"300 K": [0.0014, 0.013, 0.12, 0.45], "600 K": [0.00072, 0.0072, 0.067, 0.36], "900 K": [0.00051, 0.0051, 0.049, 0.33]}, "third": {"300 K": [0.00067, 0.0066, 0.06, 0.22], "600 K": [0.00035, 0.0035, 0.032, 0.17], "900 K": [0.00024, 0.0023, 0.022, 0.13]}}, "fermi_level_below_the_valence_band_top_eV": {"300 K": [-0.14, -0.08, -0.02, 0.08], "600 K": [-0.33, -0.21, -0.09, 0.08], "900 K": [-0.52, -0.34, -0.16, 0.07]}, "conductivity_mass_in_electron_masses": {"300 K": [2.0, 2.0, 2.0, 2.2], "600 K": [2.2, 2.2, 2.2, 2.3], "900 K": [2.3, 2.3, 2.3, 2.5]}, "seebeck_mass_in_electron_masses": {"300 K": [4.0, 4.0, 3.9, 2.6], "600 K": [2.8, 2.8, 2.7, 2.0], "900 K": [2.1, 2.1, 2.1, 1.6]}, "highest_power_factor_over_relaxation_time_1e10_W_per_m_K2_s": {"300 K": 14, "600 K": 19, "900 K": 22}, "doping_at_that_power_factor_per_cm3": {"300 K": 3e+20, "600 K": 4e+20, "900 K": 5e+20}, "seebeck_coefficient_at_that_power_factor_microvolt_per_K": {"300 K": 178, "600 K": 187, "900 K": 190}, "gap_of_these_bands_eV": 5.83}, "structure": {"cell": {"a": 12.856, "b": 8.875, "c": 5.449, "beta": 106.51}, "sites": [["Ca", "4e", 0, 0.1937, 0.25], ["Al", "8f", 0.1204, 0.4405, 0.7443], ["Al", "8f", 0.1632, 0.0861, 0.8038], ["O", "4e", 0, 0.468, 0.25], ["O", "8f", 0.1153, 0.0533, 0.0689], ["O", "8f", 0.1185, 0.2549, 0.6488], ["O", "8f", 0.1929, 0.4435, 0.0809]], "relaxed_in": "r²SCAN", "starting_structure": "a measured one from the Crystallography Open Database"}, "ground_state": {"method": "r²SCAN", "program": "dft", "energy_above_hull_meV_per_atom": 2, "magnetic_order": "none"}, "notes_on_the_results": {"notes": ["The bands are r²SCAN's, corrected by a fit to HSE06's own levels at 36 k-points. Near the edges the fit misses a point that is left out of it by about 1 meV, on average.", "The bands have a gap of 5.83 eV, against a gap of 4.77 eV in r²SCAN with spin–orbit coupling.", "Within 0.3 eV of their top, the valence bands have maxima at Γ (one valley).", "The values without an axis are for grains of all orientations side by side. In so low a symmetry the axes are the conductivity's principal ones, which are found anew at each doping and temperature. It can conduct under 5% as well along the second and along the third as it does at best, so the coefficient there is of little use."]}, "run_times": {"this_property": ["r²SCAN+SOC single point with band energies, 6 runs (24 atoms, 36 k-points): from 29 s (bands at 5 k-points) to 2.2 min (bands at 73 k-points) on 16 vCPUs (AMD EPYC), summing to 7.3 min.", "Gaussian-process model of a hybrid's correction to the bands, 3 runs: 1 to 2 s each on 4 vCPUs (AMD EPYC), summing to 4 s.", "HSE06+SOC single point with band energies, 2 runs (24 atoms, 12 k-points, light settings): 9.4 min (bands at 12 k-points) and 16 min (bands at 18 k-points) on 16 vCPUs (AMD EPYC).", "BoltzTraP2, band interpolation and Boltzmann transport (24 atoms, 10 bands, 202 irreducible k-points): 5 s on 4 vCPUs (AMD EPYC).", "BoltzTraP2, band interpolation and search for valleys (24 atoms, 10 bands, 202 irreducible k-points): 3 s on 4 vCPUs (AMD EPYC).", "Together these used 8.6 vCPU-hours."]}}